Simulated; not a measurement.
{"material": "amorphous HfSiO₄", "defect": "Ag in place of Hf", "method": "These results are calculated by density functional theory, in the hybrid HSE06 unless a key names another functional. The film is modelled by 6 periodic cells, with no surface, which were chosen from 8 for a low energy, a wide gap and few dangling bonds. First the learned potential PET-MAD-S 1.6 quenched them from the melt at about 70 K/ps, with springs to keep hot anions from pairing. r²SCAN then aged each by keeping whichever of over 100 local disturbances lowered it, and r²SCAN+rVV10 relaxed it to zero stress. Plain r²SCAN then relaxed its atoms once more. Each site is a random Hf atom of a cell. The film only relaxes about the defect, and isn't melted or annealed with it, so an impurity that was there during growth may be bonded otherwise. Our plane-wave PAW DFT code relaxed each charge at fixed volume and spin, first in r²SCAN (500 eV) from distorted starts and from the neighbouring charges' structures, and then in HSE06 (450 eV) from the best of those, at Γ. Spin–orbit coupling and zero-point motion are left out. Charged cells have Kumagai and Oba's correction, and vertical levels that of Gake et al., both in our own code, with the film's dielectric constants from perturbation theory in r²SCAN, at Γ in one to three of its cells.", "known_error": "In our tests, mostly on vacancies, H and main-group guests in oxides and nitrides, a site's thermodynamic level in HSE06 moved by 0.05 eV in VASP at the same structures (root mean square), by 0.2 in a cell four times as large, and by 0.2 with 60% more starts, which moved a mean of six sites by 0.1. Most hardly moved, and a few by 1 eV or more. Those starts moved HSE06's vertical levels by 0.4 eV, and formation energies in both HSE06 and r²SCAN by 0.2, apart from two sites in Si₃N₄. Where we compared them, HSE06's gaps of such cells lay from about 1.5 eV under measured ones (SiO₂ and AlN) to about 1 over (Nb₂O₅), so whether a level near an edge is in a real film's gap isn't settled.", "check_against_measurements": "In HSE06, eleven vertical levels in amorphous oxides were 0.9 eV from measured absorption, photoemission and detrapping energies (root mean square), which misses our bar of 0.6, though an absorption also has the attraction that these leave out. The error in a change was 1.2 eV, against 2.1 for predicting none. HSE06's thermodynamic levels in two silicate glasses failed against redox potentials in melts: under 80% of pairs were in order, and changes were worse than predicting none. A melt compensates each charge and these cells don't, and the errors follow the defect's charge, by about 1 eV for each unit.", "definitions": "A level is the Fermi level at which two relaxed charges are equal in energy, whatever barrier lies between them. A vertical level keeps the atoms of its first charge, and has no attraction between electron and hole. Each method's edges are its own highest filled and lowest empty levels of the same cell with nothing added. They can be tail states, and they and the film's own traps can lie on the miscoordinated atoms that a fast quench leaves. U is the level at which a charge gains an electron less that at which it loses one. It is given only at sites where every carrier is on or beside the defect, and the spin on the Ag changes in both steps with no bond between anions made or broken, so its mean needn't be the difference of the mean levels. A carrier counts as spread if under about half of it lies in a sphere of 15 atoms' volume. So small a cell can't hold a shallow, hydrogen-like state. A state with no unpaired electron is spin-restricted. Each method has its own state of each charge, which is the lowest that it found, except that one with a spread carrier has to be 0.7 eV lower to count, and one with a carrier trapped elsewhere 0.5 eV. Charges that weren't tried can be lower, as the film itself can trap further carriers. A bond is any contact within 0.45 Å of the covalent radii's sum that no third atom bridges at over 80°. Formation energies have the Fermi level at the method's own valence edge, and exchange atoms with fcc Ag and hcp Hf. They leave out what the glass itself gained, where undoing the defect shows a gain. If the Ag held all the change, its formal valence would be the charge plus 4.", "charges_tried": ["0", "−1", "−2", "−3"], "sites": 6, "levels": [{"charges": "0/−1", "above_valence_edge_in_hse06_ev": {"mean": 1.53, "standard_deviation": 0.36, "sites": 6}, "below_conduction_edge_in_hse06_ev": {"mean": 4.41, "standard_deviation": 0.41, "sites": 6}, "above_valence_edge_by_site_in_hse06_ev": [1.83, 1.33, 1.42, 1.44, 1.09, 2.07], "above_valence_edge_where_all_carriers_are_on_or_beside_the_defect_in_hse06_ev": {"mean": 1.66, "standard_deviation": 0.35, "sites": 4}, "above_valence_edge_in_r2scan_ev": {"mean": 0.58, "standard_deviation": 0.42, "sites": 6}, "notes_on_hse06": ["At 2 of the 6 sites a carrier lies mainly on the film's atoms beyond the defect's first neighbours at charge 0, in a trap that the film has anyway or that the defect made.", "At 1 of the 6 sites the spin changes on the atoms beside the Ag, and hardly on the Ag itself."]}, {"charges": "−1/−2", "above_valence_edge_in_hse06_ev": {"mean": 2.01, "standard_deviation": 0.41, "sites": 6}, "below_conduction_edge_in_hse06_ev": {"mean": 3.93, "standard_deviation": 0.41, "sites": 6}, "above_valence_edge_by_site_in_hse06_ev": [2.36, 1.43, 2.53, 2.15, 1.93, 1.68], "above_valence_edge_in_r2scan_ev": {"mean": 1.33, "standard_deviation": 0.42, "sites": 6}, "notes_on_hse06": ["At 1 of the 6 sites the spin changes on the atoms beside the Ag, and hardly on the Ag itself."]}, {"charges": "−2/−3", "above_valence_edge_in_hse06_ev": {"mean": 2.27, "standard_deviation": 0.59, "sites": 6}, "below_conduction_edge_in_hse06_ev": {"mean": 3.67, "standard_deviation": 0.65, "sites": 6}, "above_valence_edge_by_site_in_hse06_ev": [2.55, 1.99, 1.2, 2.54, 2.61, 2.73], "above_valence_edge_in_r2scan_ev": {"mean": 1.66, "standard_deviation": 0.61, "sites": 6}}, {"charges": "0/−2", "above_valence_edge_in_hse06_ev": {"mean": 1.77, "standard_deviation": 0.28, "sites": 6}, "below_conduction_edge_in_hse06_ev": {"mean": 4.17, "standard_deviation": 0.31, "sites": 6}, "above_valence_edge_by_site_in_hse06_ev": [2.09, 1.38, 1.97, 1.79, 1.51, 1.88], "above_valence_edge_where_all_carriers_are_on_or_beside_the_defect_in_hse06_ev": {"mean": 1.83, "standard_deviation": 0.31, "sites": 4}, "above_valence_edge_in_r2scan_ev": {"mean": 0.95, "standard_deviation": 0.29, "sites": 6}, "notes_on_hse06": ["At 2 of the 6 sites a carrier lies mainly on the film's atoms beyond the defect's first neighbours at charge 0, in a trap that the film has anyway or that the defect made."]}, {"charges": "−1/−3", "above_valence_edge_in_hse06_ev": {"mean": 2.14, "standard_deviation": 0.29, "sites": 6}, "below_conduction_edge_in_hse06_ev": {"mean": 3.8, "standard_deviation": 0.35, "sites": 6}, "above_valence_edge_by_site_in_hse06_ev": [2.46, 1.71, 1.86, 2.35, 2.27, 2.21], "above_valence_edge_in_r2scan_ev": {"mean": 1.49, "standard_deviation": 0.26, "sites": 6}}], "vertical_levels": [{"from_charge": "0", "to_charge": "−1", "above_valence_edge_in_hse06_ev": {"mean": 3.13, "standard_deviation": 0.25, "sites": 4}, "below_conduction_edge_in_hse06_ev": {"mean": 2.82, "standard_deviation": 0.34, "sites": 4}, "above_valence_edge_by_site_in_hse06_ev": [3.23, 2.97, 2.88, null, null, 3.43], "notes_on_hse06": ["At 2 of the 6 sites there is no value, as a carrier lay away from the defect, the orbital nearest the gap wasn't the defect's, the changed state wasn't found on it, or a calculation failed. The mean leaves such sites out."]}, {"from_charge": "−1", "to_charge": "0", "above_valence_edge_in_hse06_ev": {"mean": 0.25, "standard_deviation": 0.33, "sites": 3}, "below_conduction_edge_in_hse06_ev": {"mean": 5.72, "standard_deviation": 0.4, "sites": 3}, "above_valence_edge_by_site_in_hse06_ev": [0.59, -0.06, 0.23, null, null, null], "notes_on_hse06": ["At 1 of the 6 sites it lies within the valence band.", "At 3 of the 6 sites there is no value, as a carrier lay away from the defect, the orbital nearest the gap wasn't the defect's, the changed state wasn't found on it, or a calculation failed. The mean leaves such sites out."]}, {"from_charge": "−1", "to_charge": "−2", "above_valence_edge_in_hse06_ev": {"mean": 3.74, "standard_deviation": 0.47, "sites": 5}, "below_conduction_edge_in_hse06_ev": {"mean": 2.21, "standard_deviation": 0.42, "sites": 5}, "above_valence_edge_by_site_in_hse06_ev": [null, 3.55, 4.44, 3.91, 3.6, 3.18], "notes_on_hse06": ["At 1 of the 6 sites there is no value, as a carrier lay away from the defect, the orbital nearest the gap wasn't the defect's, the changed state wasn't found on it, or a calculation failed. The mean leaves such sites out."]}, {"from_charge": "−2", "to_charge": "−1", "above_valence_edge_in_hse06_ev": {"mean": 0.61, "standard_deviation": 0.19, "sites": 5}, "below_conduction_edge_in_hse06_ev": {"mean": 5.35, "standard_deviation": 0.22, "sites": 5}, "above_valence_edge_by_site_in_hse06_ev": [0.72, 0.28, 0.73, 0.68, 0.62, null], "notes_on_hse06": ["At 1 of the 6 sites there is no value, as a carrier lay away from the defect, the orbital nearest the gap wasn't the defect's, the changed state wasn't found on it, or a calculation failed. The mean leaves such sites out."]}, {"from_charge": "−2", "to_charge": "−3", "above_valence_edge_in_hse06_ev": {"mean": 4.23, "standard_deviation": 0.31, "sites": 6}, "below_conduction_edge_in_hse06_ev": {"mean": 1.71, "standard_deviation": 0.29, "sites": 6}, "above_valence_edge_by_site_in_hse06_ev": [4.2, 3.82, 4.72, 4.3, 4.34, 4.01]}, {"from_charge": "−3", "to_charge": "−2", "above_valence_edge_in_hse06_ev": {"mean": 1.27, "standard_deviation": 0.38, "sites": 5}, "below_conduction_edge_in_hse06_ev": {"mean": 4.65, "standard_deviation": 0.43, "sites": 5}, "above_valence_edge_by_site_in_hse06_ev": [1.35, 0.64, null, 1.47, 1.26, 1.63], "notes_on_hse06": ["At 1 of the 6 sites there is no value, as a carrier lay away from the defect, the orbital nearest the gap wasn't the defect's, the changed state wasn't found on it, or a calculation failed. The mean leaves such sites out."]}], "u_by_charge_in_hse06_ev": {"−2": {"mean": 0.2, "standard_deviation": 1.05, "sites": 4}}, "states_in_hse06": [{"charge": "0", "sites_by_where_its_carriers_lie": {"on or beside the defect": 4, "some trapped elsewhere in the film": 2}, "sites_where_it_is_the_lowest_of_the_charges_tried_somewhere_in_the_gap": 6, "sites_by_unpaired_electrons": {"1": 6}, "sites_by_element_with_most_spin": {"O": 4, "Ag": 2}, "sites_with_a_new_bond_between_anions": {"O–O": 3}, "the_guests_spin_and_bonds_are_of": "the 4 of these sites with no carrier elsewhere", "spin_on_the_added_Ag_where_the_state_has_unpaired_electrons": {"mean": 0.29, "standard_deviation": 0.25, "sites": 4}, "bonds_of_the_added_Ag": {"O": {"mean_number": 4.0, "mean_length_angstrom": 2.18}}, "formation_energy_in_r2scan_ev": {"mean": 12.29, "standard_deviation": 0.79, "sites": 6}}, {"charge": "−1", "sites_by_where_its_carriers_lie": {"on or beside the defect": 6}, "sites_where_it_is_the_lowest_of_the_charges_tried_somewhere_in_the_gap": 5, "sites_by_unpaired_electrons": {"0": 5, "2": 1}, "sites_by_element_with_most_spin": {"O": 1}, "sites_with_a_new_bond_between_anions": {"O–O": 1}, "spin_on_the_added_Ag_where_the_state_has_unpaired_electrons": {"mean": 0.49, "sites": 1}, "bonds_of_the_added_Ag": {"O": {"mean_number": 4.3, "mean_length_angstrom": 2.12}}, "formation_energy_in_r2scan_ev": {"mean": 12.88, "standard_deviation": 0.75, "sites": 6}}, {"charge": "−2", "sites_by_where_its_carriers_lie": {"on or beside the defect": 6}, "sites_where_it_is_the_lowest_of_the_charges_tried_somewhere_in_the_gap": 5, "sites_by_unpaired_electrons": {"1": 6}, "sites_by_element_with_most_spin": {"Ag": 6}, "spin_on_the_added_Ag_where_the_state_has_unpaired_electrons": {"mean": 0.47, "standard_deviation": 0.04, "sites": 6}, "bonds_of_the_added_Ag": {"O": {"mean_number": 4.0, "mean_length_angstrom": 2.19}}, "formation_energy_in_r2scan_ev": {"mean": 14.2, "standard_deviation": 1.17, "sites": 6}}, {"charge": "−3", "sites_by_where_its_carriers_lie": {"on or beside the defect": 6}, "sites_where_it_is_the_lowest_of_the_charges_tried_somewhere_in_the_gap": 6, "sites_by_unpaired_electrons": {"0": 6}, "bonds_of_the_added_Ag": {"O": {"mean_number": 3.7, "mean_length_angstrom": 2.34}}, "formation_energy_in_r2scan_ev": {"mean": 15.86, "standard_deviation": 0.97, "sites": 6}}], "film": {"cells": 6, "atoms_in_a_cell": {"Hf": 18, "O": 72, "Si": 18}, "atoms_of_all_its_cells_by_number_of_bonds_in_r2scan": {"Hf": {"5": 20, "6": 59, "7": 25, "8": 4}, "O": {"2": 219, "3": 196, "4": 17}, "Si": {"4": 107, "5": 1}}, "density_in_r2scan_rvv10_g_per_cm3": 5.42, "static_dielectric_constant_in_r2scan": 9.19, "electronic_dielectric_constant_in_r2scan": 3.09, "gap_in_hse06_ev": 5.94, "gap_in_r2scan_ev": 4.77, "cells_found_to_trap_one_hole_stably_with_nothing_added_in_hse06": "6 of 6", "level_of_that_hole_above_valence_edge_in_hse06_ev": {"mean": 0.82, "standard_deviation": 0.19, "sites": 6}, "cells_found_to_trap_one_electron_stably_with_nothing_added_in_hse06": "6 of 6", "level_of_that_electron_above_valence_edge_in_hse06_ev": {"mean": 5.36, "standard_deviation": 0.13, "sites": 6}}, "run_times": ["a batch of r²SCAN relaxations in our DFT code, 165 runs (108 atoms): 13 to 1,067 s each on 16 vCPUs (AMD EPYC).", "a batch of HSE06 relaxations in our DFT code, 41 runs (108 atoms): 52 to 2,623 s each on 16 vCPUs (AMD EPYC).", "a batch of HSE06 single points in our DFT code, 6 runs (108 atoms): 320 to 656 s each on 16 vCPUs (AMD EPYC)."]}